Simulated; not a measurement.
{"formula": "Cu2VO3(AsO4)", "space_group": "Cm", "property": "magnetic ground state among collinear orders", "method": {"name": "r²SCAN", "program": "dft", "known_error": "On insulators without a U in our tests, it told rightly whether a magnet has a net moment or is an antiferromagnet in 124 of 135, missed measured ordered moments by 0.4 μB on average, and gave an order to 9 of 22 that really have none. Its competing phases and elements may have used one too. Put on one zero, their energies agreed within 0.13 meV per atom in nine of ten, but about one magnetic run in fifty ended in another state."}, "notes": ["The moments are spins alone, and a site's is that within a sphere whose radius is about 0.4 of its atom's shortest bond.", "A label such as O4 counts that element's sites, in the structure's order."], "caution": "Some of these results are doubtful; see the notes after them.", "structure": {"cell": {"a": 7.316, "b": 8.199, "c": 4.986, "beta": 111.84}, "sites": [["Cu", "4b", 0, 0.184, 0], ["V", "2a", 0.3165, 0, 0.5581], ["As", "2a", 0.7281, 0, 0.3752], ["O", "2a", 0.1005, 0, 0.2468], ["O", "2a", 0.5118, 0, 0.4332], ["O", "2a", 0.9092, 0, 0.7094], ["O", "4b", 0.2277, 0.3289, 0.1892], ["O", "4b", 0.3279, 0.1642, 0.7586]], "relaxed_in": "r²SCAN", "starting_structure": "a calculated one from the Open Quantum Materials Database"}, "values": {"magnetic_order": "antiferromagnetic", "kind_of_order_is_decided_in_this_method": true, "net_moment_μB_per_formula_unit": 0.0, "site_moments_μB": {"Cu": [0.67, -0.67], "O4": [0.05, -0.05], "O5": [0.04, -0.04]}, "list_of_orders": [{"order": "the ground state's order (spins opposed in all of the Cu–Cu pairs at 3.00 Å, none at 3.81 Å and none at 4.99 Å)", "energy_meV_per_magnetic_atom": -5.2}, {"order": "spins opposed in all of the Cu–Cu pairs at 3.00 Å, all at 3.81 Å and all at 4.99 Å", "energy_meV_per_magnetic_atom": -4.3}, {"order": "spins opposed in all of the Cu–Cu pairs at 3.00 Å, none at 3.81 Å and all at 4.99 Å", "energy_meV_per_magnetic_atom": -2.7}, {"order": "spins opposed in all of the Cu–Cu pairs at 3.00 Å, all at 3.81 Å and none at 4.99 Å", "energy_meV_per_magnetic_atom": -1.6}, {"order": "parallel spins", "energy_meV_per_magnetic_atom": 0}]}, "ground_state": {"method": "r²SCAN", "program": "dft", "energy_above_hull_meV_per_atom": 10}, "notes_on_the_results": {"notes": ["By their coarse meshes of k-points, the list's energies can be several meV off.", "The crystal's relaxation moved far from the starting structure.", "Spins are opposed in all of the Cu–Cu pairs at 3.02 Å and in none at 3.81 Å. The spins form (010) layers 1.1 to 3.0 Å apart, two up and two down.", "This is the lowest state found from 15 collinear starts. The list's distances and energies, per Cu, are from rougher runs with fewer k-points, on the structure relaxed from parallel spins. With the two compared states relaxed and with the full k-points, this state lies 6.1 meV per Cu below parallel spins. The list leaves out further states, from −0.2 up.", "Without a U, the gap in r²SCAN of a compound with moments on an open d shell can be several times too narrow."]}}